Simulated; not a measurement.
{"fragment": "IrCl", "formula": "IrCl", "covered_by": "Si*, 17 in the cell, or 16.5 a nm²", "face": "Ir(111)", "about": "Part of a network of reactions for the thermal atomic layer deposition of Ir on itself. The slab was cut from the crystal at rev-vdW-DF2's lattice (a = 3.859 Å), and is 11.1 Å thick, with its lowest 67% of atoms held. In rev-vdW-DF2's tests of this slab with Cl, CO and an adatom, a finer k-mesh than the energies' moved an energy of adsorption by up to 0.02 eV (1.0%), a wider cell (where the site was the same) by 0.05 eV (2.3%), and more held layers by 0.06 eV (2.9%), where the percentages are of those energies' mean size.", "method": "Plane-wave PAW DFT in our DFT code. rev-vdW-DF2 made the structures and vibrations, from starts that learned potentials proposed, and r²SCAN+rVV10, optB88-vdW and RPBE are single points on those structures. optB88-vdW is close kin to rev-vdW-DF2, so their agreement shows little. RPBE has no dispersion, so it binds large fragments too weakly, to the slab and to each other. A star marks what is adsorbed. Energies are electronic, with no zero-point energy unless they say so. PET-MAD ran with D3 dispersion. The slab is Ir96, with its lowest 64 atoms held, in a cell of 1.03 nm² by 30 Å, with a dipole correction. Its k-mesh is 2×2 shifted for structures and 3×3 shifted for energies, which are extrapolated from a Gaussian smearing of 0.2 eV. Each energy had a search for lower electronic states. rev-vdW-DF2's also tested for a magnet, and the other methods have spin only where it found one. In a bond or a structure the slab's atoms are marked (s) and the layer's (l), and z is from the slab's highest atom under the layer alone. Atoms count as bonded within 1.22 times the sum of their covalent radii plus 0.1 Å, and hollows of different stacking aren't told apart. Wavenumbers are with the slab held still, so by the reduced mass the stretch of a bond to one of its atoms is too low, by up to about half where that atom is much the lighter. The layer is held still too, so the stretch of a heavy atom's bond to one of its light atoms can be several times too low. The layer serves as the surface. Its atoms stay near their places in the lowest arrangement found in which all touch the slab, and none of the slab's moves by over about 1.8 Å. Each energy is taken against that layer alone. Whatever the equation names is added to the whole layer. Whether such a layer would form, or last at a process's temperature, isn't tested here.", "the_layer_alone_in_rev-vdW-DF2": {"copies_by_their_bonds": {"Si to 3 Ir": 10, "Si to 2 Ir": 3, "Si to 1 Ir": 2, "no bond to the slab": 1, "Si to 4 Ir": 1}, "contacts_of_bonding_length_between_copies": {"Si–Si": 34}}, "known_errors": ["Against 9 binding energies of H, O and small molecules on Ru, Rh and Ir, derived from measurements, the mean absolute error was 0.33 eV (29% of the mean size) in rev-vdW-DF2, 0.49 (43%) in r²SCAN+rVV10, 0.33 (29%) in optB88-vdW and 0.29 (25%) in RPBE. In rev-vdW-DF2, all of them were too strong. RPBE's error is mostly that of NH₃ and two alkanes, which it binds too weakly or not at all. In rev-vdW-DF2, 7 differences between them of over 0.2 eV (0.61 on average) were 25% off, and 100% had the right sign. So rev-vdW-DF2 missed our pass mark (0.2 eV and 25%, with differences under 50% off and 85% right in sign). Trends between faces are barely tested. No measured case had a halogen, a precursor or a large ligand, or was on Mo or a compound.", "In all 26 whole reactions that were checked against tabulated enthalpies (of metal halides, carbonyls and RuO₄), all four methods put the way from the gaseous precursor to the film too far uphill, by a mean 1.6 to 1.9 eV a molecule (47% to 57% of the mean size). Their spread doesn't show this error, and how it's shared among the steps is unknown.", "That check is of clean faces. Among spectators only two values were checked, water's binding among O on Ru and CO's barrier to burning among O on Rh (with 0.44 of a layer, against the measured 0.5), and the mean absolute error was 0.18 eV (20% of the mean size) in rev-vdW-DF2, 0.33 (37%) in r²SCAN+rVV10, 0.18 (21%) in optB88-vdW and 0.27 (30%) in RPBE. These are too few for a pass.", "A lower arrangement may exist. A fragment that is no step's reactant has seldom had such a start.", "Of 161 random states and tops on covered faces, a search twice as long from another seed found one lower by over 0.1 eV for 29 (18%), by 1.12 eV at most, and only a higher one for 25. It found one for 1 of the 2 that had none.", "In 14 random cases with no spin in the narrower cells, VASP's r²SCAN+rVV10 gave the saddles' heights over their two ends within 0.008 eV of this program's on average (1.0% of their mean size), and 0.04 eV at worst."], "search": "The learned potential PET-MAD relaxed 40 starts, and then 16 changes to the lowest. Another learned potential relaxed the lowest again, with more starts. DFT relaxed 5 of the proposed structures.", "reaction": "Ir(solid) + HCl(g) → IrCl* + 0.5 H2(g)", "its_energy_eV": {"covered": {"rev-vdW-DF2": -1.72, "r²SCAN+rVV10": -2.07, "optB88-vdW": -1.87, "RPBE": -1.71, "range": "0.36 eV, 20% of their mean size (0.35 eV without RPBE)", "signs": "agree"}, "clean": {"rev-vdW-DF2": 0.02, "r²SCAN+rVV10": -0.05, "optB88-vdW": -0.1, "RPBE": 0.11}}, "rise_from_the_clean_face_eV": {"rev-vdW-DF2": -1.74, "r²SCAN+rVV10": -2.02, "optB88-vdW": -1.77, "RPBE": -1.81, "range": "0.28 eV, 15% of their mean size (0.28 eV without RPBE)", "signs": "agree"}, "in_rev-vdW-DF2": {"bonded": "Ir to 1 Ir and 3 Si", "bonded_on_the_clean_face": "Ir to 3 Ir", "bonds_to_the_slab_Å": {"Ir1–Si(l)": [2.27, 2.28, 2.29], "Ir1–Ir(s)": [3.06]}, "own_bonds_Å": {"Ir1–Cl2": 2.25}, "bader_charge_e": -1.69, "bader_charges_e": {"Ir1": -1.26, "Cl2": -0.43}, "work_function_eV": {"the_layer_alone": 4.67, "with_it": 5.16}, "wavenumbers_cm-1": "42 43 137 145 150 358", "structure_Å": "Ir1 0.00 0.00 2.91; Cl2 0.04 -0.04 5.16; Ir(s) -0.01 -0.01 -0.16; Si(l) -0.08 1.89 1.62; Si(l) 1.56 -1.06 1.64; Si(l) -1.59 -0.94 1.59"}, "doubts": ["Some of these results are doubtful; see the notes after them."], "notes_on_the_results": {"doubts": ["IrCl* moves distant atoms of the slab or the layer by up to 0.48 Å, so its energy may include a change of the face itself.", "In rev-vdW-DF2 1 of 5 starts of IrCl* didn't stay as they were. The lowest of those moved an atom of the surface by 1.6 Å, 0.16 eV above the given state.", "The layer itself may not last. In rev-vdW-DF2 a structure of it in which a copy rose out of contact with the slab lay 0.70 eV lower, and was set aside."]}, "run_times": ["a search for a fragment's layers with the learned potential PET-MAD (114 atoms): 1,962 s on 16 vCPUs (AMD EPYC).", "anneals by molecular dynamics, and relaxations with a learned potential, and not DFT (113 atoms): 117 s on one shared H100.", "relaxations with a learned potential, and not DFT, 2 runs (113 to 115 atoms): 1 to 10 s each on one shared H100.", "rev-vdW-DF2 relaxation of a slab in our DFT code, 10 runs (113 to 115 atoms): 109 to 667 s each on 16 vCPUs (AMD EPYC, Intel Xeon).", "rev-vdW-DF2 single point on a slab in our DFT code, with a search for lower electronic states, 6 runs (113 to 115 atoms): 40 to 903 s each on 16 vCPUs (AMD EPYC, Intel Xeon).", "a search for a fragment's poses with the learned potential PET-MAD (115 atoms): 358 s on 16 vCPUs (Intel Xeon).", "r²SCAN+rVV10 single point on a slab in our DFT code, with a search for lower electronic states, 3 runs (113 to 115 atoms): 243 to 675 s each on 16 vCPUs (AMD EPYC, Intel Xeon).", "optB88-vdW single point on a slab in our DFT code, with a search for lower electronic states, 3 runs (113 to 115 atoms): 76 to 248 s each on 16 vCPUs (AMD EPYC, Intel Xeon).", "RPBE single point on a slab in our DFT code, with a search for lower electronic states, 3 runs (113 to 115 atoms): 69 to 75 s each on 16 vCPUs (AMD EPYC).", "rev-vdW-DF2 force constants of an adsorbate by finite differences in our DFT code (115 atoms): 374 s on 16 vCPUs (AMD EPYC)."]}